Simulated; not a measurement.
{"formula": "C12H16N2O4", "space_group": "P2_1/c", "property": "orbital make-up of the electronic states", "method": {"name": "r²SCAN+rVV10, with Löwdin's projections of the states", "program": "our DFT code", "known_error": "In our tests on 61 crystals, our DFT code and VASP agreed within 0.05 eV on a centre and 1 point on a share nine times in ten, but another choice of orbitals often changes a share by 10 to 60% of itself, and typically moves a centre by 0.1 eV, or by 0.3 for an early metal's d and 0.7 for a metal's p."}, "notes": ["Our DFT code projects the states on free atoms' orbitals, made orthogonal by Löwdin's method, and our own script averages over energy, so counts and shares are approximate.", "A shell's centre is the mean energy of the middle 80% of its filled states, over all its element's atoms, and its marks are the means around their 10% and 90% points. Its count includes its share of the bonds, so a formally empty shell has one too.", "What a shell has below the lowest energy that is counted, as in the 2s bands of N, O and F, is left out, so its count can be short.", "Energies are from the valence-band top, and states are counted down to −12 eV. A shell may have gaps between its marks, so its centre is a mean and needn't be a level. Weight in a distant band can pull a mark far out, and the centre too.", "The shares of the highest filled and the lowest empty state are means over any states that are degenerate with them. Those within 0.3 eV can differ, since a flatter band nearby can outweigh that state.", "The rest of the states lies in shells that aren't named, such as most elements' outer s, or in no orbital, as between the atoms.", "The remaining notes are on the crystal's structure and ground state.", "In a crystal of molecules, the gap in r²SCAN+rVV10 was typically 35 to 45% narrower than by G₀W₀ in our tests."], "values": {"filled_shells": {"C 2p": {"electrons_per_atom": 2.7, "centre_eV": -4.67, "lower_mark_eV": -8.9, "upper_mark_eV": -1.0}, "H 1s": {"electrons_per_atom": 0.6, "centre_eV": -5.41, "lower_mark_eV": -9.8, "upper_mark_eV": -1.7}, "O 2p": {"electrons_per_atom": 4.8, "centre_eV": -2.92, "lower_mark_eV": -7.3, "upper_mark_eV": -0.4}, "N 2p": {"electrons_per_atom": 3.8, "centre_eV": -4.92, "lower_mark_eV": -9.6, "upper_mark_eV": -0.3}}, "shares_within_0.3_eV_of_the_valence_band_top_percent": {"N 2p": 40, "C 2p": 26, "O 2p": 26, "H 1s": 7, "the rest": 2}, "shares_within_0.3_eV_of_the_conduction_band_bottom_percent": {"C 2p": 72, "N 2p": 11, "O 2p": 11, "H 1s": 2, "the rest": 4}, "shares_of_the_highest_filled_state_percent": {"N 2p": 48, "O 2p": 26, "C 2p": 15, "H 1s": 9, "the rest": 2}, "shares_of_the_lowest_empty_state_percent": {"C 2p": 71, "N 2p": 12, "O 2p": 10, "H 1s": 3, "the rest": 4}}, "structure": {"cell": {"a": 4.933, "b": 13.404, "c": 8.59, "beta": 100.14}, "sites": [["C", "4e", 0.0326, 0.0996, 0.0419], ["C", "4e", 0.1103, 0.537, 0.3729], ["C", "4e", 0.1443, 0.0635, 0.9143], ["C", "4e", 0.2791, 0.6211, 0.9826], ["C", "4e", 0.2907, 0.1365, 0.8275], ["C", "4e", 0.3873, 0.6713, 0.8479], ["H", "4e", 0.0613, 0.1774, 0.0746], ["H", "4e", 0.1303, 0.6712, 0.024], ["H", "4e", 0.1943, 0.5672, 0.2744], ["H", "4e", 0.1728, 0.5517, 0.9428], ["H", "4e", 0.2153, 0.7012, 0.7624], ["H", "4e", 0.4093, 0.1573, 0.355], ["H", "4e", 0.4769, 0.0278, 0.7124], ["H", "4e", 0.4817, 0.2341, 0.6063], ["O", "4e", 0.2574, 0.2275, 0.8474], ["O", "4e", 0.4954, 0.5951, 0.1089], ["N", "4e", 0.4533, 0.1024, 0.7307]], "relaxed_in": "r²SCAN+rVV10", "starting_structure": "a measured one from the Crystallography Open Database"}, "ground_state": {"method": "r²SCAN+rVV10", "program": "our DFT code", "energy_above_hull_meV_per_atom": 152, "magnetic_order": "none"}, "notes_on_the_results": {"notes": ["The remaining notes are on the crystal's structure and ground state.", "Its volume ends 5% smaller than in the measured structure from which it began. The calculation leaves out thermal and zero-point expansion."]}, "run_times": {"this_property": ["Our DFT code, r²SCAN+rVV10 single point with density of states (68 atoms, 45 k-points, 420-point k-mesh for the density of states): 85 s on 16 vCPUs (AMD EPYC)."]}}